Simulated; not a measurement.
{"formula": "Al2Te5", "space_group": "C2/m", "property": "quasiparticle band gap", "method": {"name": "G₀W₀ from r²SCAN, without phonons or spin–orbit coupling, but for the values that name the coupling", "program": "dft", "known_error": "In our tests on 16 semiconductors with heavy atoms, none an oxide, G₀W₀ from r²SCAN missed the measured band gap by 0.2 eV on average without spin–orbit coupling, and by 0.13 with it."}, "notes": ["For the gap with spin–orbit coupling, each band edge is moved as the coupling moves it in r²SCAN.", "The DFT code gives the quasiparticle levels, and our own scripts extrapolate them in plane waves and k-points and interpolate them onto a denser mesh of k-points.", "Coordinates of k are in the reciprocal axes of the conventional cell."], "values": {"band_gap_eV": 1.71, "gap_type": "indirect", "valence_top_at": "near k = (0, 0.17, 0)", "conduction_bottom_at": "zone-boundary point k = (1, 0, −0.5)", "least_direct_gap_eV": 2.1, "least_direct_gap_at": "zone-boundary point k = (1, 0, −0.5)", "numerical_error_eV": 0.11, "quasiparticle_weight_at_valence_top": 0.76, "quasiparticle_weight_at_conduction_bottom": 0.78, "gap_between_the_same_states_in_r²SCAN_eV": 1.21, "gap_between_the_same_states_with_bare_exchange_eV": 5.3, "band_gap_with_spin_orbit_eV": 1.68, "least_direct_gap_with_spin_orbit_eV": 1.86}, "structure": {"cell": {"a": 13.705, "b": 4.168, "c": 9.945, "beta": 126.79}, "sites": [["Al", "4i", 0.3726, 0, 0.5972], ["Te", "2a", 0, 0, 0], ["Te", "4i", 0.182, 0, 0.607], ["Te", "4i", 0.4116, 0, 0.1242]], "relaxed_in": "r²SCAN+rVV10", "starting_structure": "a calculated one from the Materials Project"}, "ground_state": {"method": "r²SCAN+rVV10", "program": "dft", "energy_above_hull_meV_per_atom": 0, "band_gap_eV": 1.17, "band_gap_with_spin_orbit_eV": 1.14, "magnetic_order": "none"}, "notes_on_the_results": {"notes": ["G₀W₀ starts from r²SCAN without rVV10, whose gap on this structure is 1.19 eV.", "In r²SCAN+rVV10 the valence-band top lies elsewhere, at the zone-boundary point k = (0, 0, 0.5). G₀W₀ puts the band there 0.10 eV below its own top.", "On 80 k-points, with the screening and the empty bands cut off at 100 eV, G₀W₀'s gap is an unconverged 1.59 eV. Extrapolating the mesh, from 30 and 80 points, changes that by +0.01 eV. Extrapolating the basis, by runs with harder PAW files and cutoffs of up to 260 eV on a coarser mesh, and by a remainder that is fitted to higher cutoffs in small cells, changes it by +0.11 eV. An edge lies between the mesh's points, where the correction is interpolated. The numerical error is about ±0.11 eV, mostly from interpolating between the mesh's k-points."]}, "run_times": {"this_property": ["G₀W₀@r²SCAN quasiparticle energies with their ground state, 2 runs (7 atoms): 17 s (30 k-points, 559 bands, 100 eV screening cutoff) and 35 s (3 k-points, 2,216 bands, 260 eV screening cutoff) on 16 vCPUs (Intel Xeon).", "G₀W₀@r²SCAN quasiparticle energies with their ground state (7 atoms, 80 k-points, 559 bands, 100 eV screening cutoff): 36 s on 60 vCPUs (Intel Xeon).", "G₀W₀@r²SCAN quasiparticle energies with their ground state, 3 runs (7 atoms, 3 k-points): from 12 s (559 bands, 100 eV screening cutoff) to 46 s (1,146 bands, 165 eV screening cutoff) on 4 vCPUs, summing to 76 s.", "r²SCAN+rVV10 single point with band energies, 2 runs (7 atoms, 48 k-points): 5 s (bands at 1 k-point) and 7 s (bands at 30 k-points) on 4 vCPUs (Intel Xeon).", "r²SCAN single point, 2 runs (7 atoms): 9 s (48 k-points) and 14 s (180 k-points) on 4 vCPUs (AMD EPYC).", "r²SCAN single point with band energies, 4 runs (7 atoms, 48 k-points): from 5 s (bands at 1 k-point) to 16 s (bands at 61 k-points) on 4 vCPUs, summing to 45 s.", "r²SCAN+SOC single point with band energies (7 atoms, 48 k-points, with a search for the band edges over many further k-points): 21 s on 4 vCPUs (Intel Xeon 6975P-C).", "Together these used 62 vCPU-minutes."]}}